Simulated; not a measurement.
{"formula": "NbIr", "space_group": "P4/mmm", "property": "the thermal expansion, the Grüneisen parameter, and the volume and bulk modulus when warm", "method": {"name": "quasi-harmonic phonons, starting from the crystal as relaxed in r²SCAN", "program": "The DFT code; the learned potential PET-OMAD; the learned potential PET-MAD; the learned potential PET-OMat", "settings": {"functional": "r2SCAN", "axes": false}, "run_in": "r²SCAN", "as_run": ["Thermal expansion, quasi-harmonic to first order, in the DFT code with r²SCAN. There is no quasi-harmonic expansion, since the crystal is unstable near the volume that zero-point motion gives it, with an imaginary mode of 51i cm⁻¹ at q = (1/4, 0, 1/2), which has 58% of its kinetic energy on Nb. Here q is in the reciprocal axes of the conventional cell."], "in_general": "Phonons at a few wavevectors are calculated with the crystal pulled and pushed, after relaxing it in the chosen functional. Grüneisen's relation gives the expansion, at the volume of 0 K. Further anharmonicity and magnetic disorder are left out. For 50 simple crystals at 300 K, PBEsol and r²SCAN were typically 5–10% off measurement, and one time in ten a quarter off (Adachi, 2009; Corruccini and Gniewek, 1961; others). The DFT code gives the forces and stresses. Our own scripts take the compliance and the phonons by finite differences, and sum over the modes. Learned potentials, on structures that they relaxed, usually guide the choice of wavevectors and swelling."}, "values": {"mean_linear_thermal_expansion_at_300_K_by_r²SCAN_in_10⁻⁶/K": null, "mean_linear_thermal_expansion_from_300_to_1000_K_by_r²SCAN_in_10⁻⁶/K": null, "mean_Grüneisen_parameter_at_300_K_by_r²SCAN": null, "thermal_pressure_coefficient_at_300_K_by_r²SCAN_in_MPa/K": null, "Reuss_bulk_modulus_at_300_K_by_r²SCAN_in_GPa": null, "heat_capacity_at_constant_pressure_at_300_K_by_r²SCAN_in_J/(K·mol_of_atoms)": null, "volume_at_300_K_with_vibrations_by_r²SCAN_in_Å³_per_atom": null, "mean_linear_thermal_expansion_at_300_K_in_the_full_quasi-harmonic_approximation_by_r²SCAN_in_10⁻⁶/K": null, "share_of_the_positive_part_of_the_expansion_at_300_K_that_modes_with_a_negative_Grüneisen_parameter_cancel_by_r²SCAN_in_%": null}, "structure": {"cell": {"a": 2.861, "c": 3.869}, "sites": [["Nb", "1a", 0, 0, 0], ["Ir", "1d", 0.5, 0.5, 0.5]], "relaxed_in": "r²SCAN", "starting_structure": "a measured one from the Crystallography Open Database"}, "notes_on_the_results": {"notes": ["Thermal expansion, quasi-harmonic to first order, in the DFT code with r²SCAN. There is no quasi-harmonic expansion, since the crystal is unstable near the volume that zero-point motion gives it, with an imaginary mode of 51i cm⁻¹ at q = (1/4, 0, 1/2), which has 58% of its kinetic energy on Nb. Here q is in the reciprocal axes of the conventional cell."]}, "run_times": {"this_calculation": ["The learned potential PET-OMAD, relaxation, and quasi-harmonic phonons in supercells (2-atom unit cell): 24 s on 4 vCPUs (Intel Xeon).", "The learned potential PET-MAD, relaxation, and quasi-harmonic phonons in supercells (2-atom unit cell): 46 s on 4 vCPUs (Intel Xeon).", "The learned potential PET-OMat, relaxation, and quasi-harmonic phonons in supercells (2-atom unit cell): 24 s on 4 vCPUs (Intel Xeon).", "The learned potential PET-MAD, search for soft phonons and shears in small supercells, with nothing relaxed (2-atom unit cell, 23 irreducible q-points): 27 s on 4 vCPUs (Intel Xeon).", "The learned potential PET-OMat, search for soft phonons and shears in small supercells, with nothing relaxed (2-atom unit cell, 23 irreducible q-points): 19 s on 4 vCPUs (Intel Xeon).", "r²SCAN single point, 24 runs: from 15 s (2 atoms, 6,936 k-points) to 35 s (8 atoms, 240 k-points) on 4 vCPUs (Intel Xeon), summing to 9.7 min.", "Together these used 48 vCPU-minutes."]}}